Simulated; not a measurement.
{"material": "amorphous Hf₄₃La₃₈Al₁₉ oxynitride with 26% N", "family": "amorphous high-κ oxides", "design": {"base": "Hf", "second": "La", "second_percent": 38, "third": "Al", "third_percent": 19, "fourth": null, "fourth_percent": 0, "nitrogen": 26}, "nominal_atomic_percent": {"Al": 7.55, "Hf": 17.08, "La": 15.09, "N": 15.67, "O": 44.61}, "method": "One cell of this glass, which learned potentials quenched from the melt and DFT then relaxed. One cell's values scatter about the glass's. Springs kept the hot anions from pairing. So fast a quench leaves more disorder than a real glass has, and the composition may really crystallise or unmix. VASP then calculated the cells in r²SCAN+rVV10 at one k-point, without spin. A cell counts as relaxed if no force is over 0.15 eV/Å. A learned potential proposes how the ions follow a strain or a field, and directions in which it slides are pinned. That can leave one cell's modulus a fifth too high. The moduli are Voigt's averages, an upper bound. Neighbours are counted within 1.32 times the cation's usual distance to its three nearest anions, and their means are over the cations. The mean bond length averages each kind of bond's median. The formation energy is from the elements' crystals and molecules, whose runs had their own cutoff and k-meshes, with no correction. The electrons' responses are plain r²SCAN's. The spectrum is of independent electrons on a finer mesh, with the empty bands raised by HSE06's shift. Tauc's line is fitted where α is 30,000 to 200,000 per cm, and no gap is given where it ends well below the cells' lowest transitions. The index is at 633 nm, from ε∞ in a finite field, with that spectrum's dispersion.", "check_against_measurements": {"summary": "Against measurements on dense films and bulk glasses of oxides and oxynitrides, this method's mean error, and its root-mean-square error in a change, were: density 1% low and 5% (45 cases); Young's modulus 18% low and 21% (29 cases); index 1% high and 3% (34 cases); dielectric constant κ 3% low and 37% (76 cases); Tauc gap 13% low and 23% (31 cases, and 1 with no value). Over amorphous materials of all sorts, they were 1% high and 2% for 50 bond lengths, and 1% high and 13% for 53 coordination numbers. No formation energy or thermal conductivity was compared.", "properties": {"density": {"bar": "met", "least_change_taken_as_resolved": "12%"}, "Young's modulus": {"bar": "missed, with an error in a change of 21% (23% among films), against a bar of 11% and 64% for predicting no change", "least_change_taken_as_resolved": "26%"}, "refractive index": {"bar": "missed, with an error in a change of 4.1% among films, against a bar of 3.5% and 19% for predicting no change", "least_change_taken_as_resolved": "7%"}, "dielectric constant κ": {"bar": "missed, with an error in a change of 37% (45% among films), against a bar of 15% and 90% for predicting no change", "least_change_taken_as_resolved": "57%"}, "Tauc gap": {"bar": "missed, with an error in a change of 23%, against a bar of 9% and 39% for predicting no change", "least_change_taken_as_resolved": "26%"}, "mean bond length": {"bar": "missed, with an error in a change of 2.7% among films, against a bar of 2% and 22% for predicting no change", "least_change_taken_as_resolved": "4%"}, "mean coordination number": {"bar": "missed, with an error in a change of 13% (15% among films), against a bar of 10% and 69% for predicting no change", "least_change_taken_as_resolved": "17%"}}}, "known_limit": "In the comparison with measurements, five of nine films with much La or Zr had a calculated κ of 1.6 to 1.8 times the measured one, though two of LaLuO₃ had a third too little. So a rise in κ that comes from adding either may not be real.", "atoms_in_the_cell": {"Al": 8, "Hf": 17, "La": 16, "N": 16, "O": 46}, "density_g_per_cm3": 7.182, "youngs_modulus_gpa": 88.857, "mean_coordination": 5.756, "mean_bond_length_angstrom": 2.258, "formation_energy_ev_per_atom": -3.099, "bulk_modulus_gpa": 91.399, "shear_modulus_gpa": 33.206, "failures": [], "structure_from_the_learned_potential": {"cubic_cell_side_angstrom": 11.419, "positions_angstrom": {"Al": [[7.889, 10.351, 7.947], [10.3, 2.974, 9.518], [2.06, 8.84, 9.144], [7.165, 1.922, 7.565], [9.171, 8.785, 10.381], [10.224, 6.013, 2.845], [0.078, 9.251, 4.412], [11.037, 1.109, 3.265]], "Hf": [[6.879, 11.201, 10.674], [2.962, 8.927, 5.859], [9.672, 3.955, 5.273], [0.712, 2.048, 7.291], [6.103, 7.686, 2.699], [2.334, 3.344, 9.859], [10.902, 10.142, 7.405], [3.688, 6.232, 8.846], [1.826, 3.836, 4.492], [3.457, 5.473, 1.023], [6.198, 7.369, 10.992], [1.304, 6.886, 3.61], [4.324, 6.021, 5.23], [7.351, 4.975, 2.628], [5.608, 7.922, 7.34], [8.853, 5.511, 11.271], [4.794, 3.212, 3.131]], "La": [[5.857, 10.5, 4.616], [6.042, 3.516, 10.66], [3.18, 8.991, 1.47], [7.737, 5.138, 7.89], [2.381, 0.333, 4.037], [4.236, 3.02, 7.06], [8.885, 0.705, 5.275], [3.781, 0.939, 0.516], [9.028, 7.645, 5.449], [4.395, 11.146, 8.089], [9.173, 9.749, 2.234], [11.135, 0.218, 10.885], [0.601, 5.755, 7.312], [0.356, 3.447, 1.293], [8.329, 1.769, 1.676], [0.45, 7.15, 11.332]], "N": [[10.449, 5.554, 1.096], [4.899, 5.812, 7.127], [0.052, 8.644, 6.199], [5.146, 7.583, 9.288], [7.518, 6.791, 1.424], [7.342, 0.492, 8.813], [10.793, 10.825, 3.873], [10.767, 7.739, 3.435], [3.346, 8.962, 7.844], [3.7, 10.743, 5.664], [4.766, 7.161, 1.031], [4.735, 8.053, 5.29], [8.507, 2.859, 6.533], [2.062, 6.852, 1.793], [2.248, 5.964, 5.258], [8.857, 5.35, 3.901]], "O": [[1.771, 4.754, 11.317], [1.02, 2.211, 3.382], [0.756, 10.019, 8.916], [6.304, 9.844, 7.289], [9.131, 4.292, 9.568], [10.39, 9.224, 0.17], [9.787, 5.607, 6.567], [4.079, 3.912, 4.892], [2.682, 4.515, 8.123], [2.14, 8.866, 10.89], [7.411, 9.062, 10.745], [10.687, 0.975, 1.606], [5.043, 4.111, 1.357], [9.57, 7.086, 10.157], [10.674, 1.396, 8.739], [1.722, 7.025, 9.021], [8.91, 10.18, 6.498], [6.307, 3.288, 8.3], [1.617, 1.956, 11.173], [9.309, 9.727, 8.898], [0.239, 5.035, 3.571], [7.899, 3.995, 0.928], [5.707, 5.848, 3.605], [2.367, 1.721, 8.301], [4.879, 10.808, 10.512], [4.107, 2.411, 10.03], [4.066, 5.077, 10.42], [6.324, 1.392, 0.351], [5.928, 1.232, 6.463], [8.577, 11.263, 0.361], [4.315, 1.35, 2.983], [0.202, 3.673, 5.976], [2.822, 4.128, 2.636], [7.492, 7.324, 7.12], [2.276, 2.269, 5.731], [2.362, 11.146, 1.791], [6.994, 5.7, 10.228], [0.028, 0.389, 6.413], [7.551, 8.62, 3.857], [9.849, 2.323, 3.891], [0.38, 3.675, 8.812], [7.825, 0.07, 3.36], [5.245, 9.523, 2.605], [6.769, 3.139, 3.326], [10.214, 2.527, 11.184], [1.832, 8.944, 3.996]]}}, "structure_relaxed_by_dft": {"cubic_cell_side_angstrom": 11.415, "positions_angstrom": {"Al": [[7.902, 10.308, 7.926], [10.311, 2.954, 9.538], [2.027, 8.82, 9.12], [7.155, 1.913, 7.556], [9.173, 8.771, 10.37], [10.206, 6.025, 2.866], [0.107, 9.245, 4.405], [11.043, 1.114, 3.273]], "Hf": [[6.888, 11.189, 10.643], [2.934, 8.855, 5.839], [9.676, 3.969, 5.272], [0.722, 2.061, 7.305], [6.051, 7.681, 2.753], [2.326, 3.39, 9.857], [10.919, 10.148, 7.396], [3.68, 6.311, 8.818], [1.82, 3.828, 4.524], [3.441, 5.474, 1.02], [6.208, 7.368, 11.005], [1.299, 6.873, 3.598], [4.321, 5.986, 5.215], [7.363, 4.99, 2.632], [5.617, 7.912, 7.296], [8.873, 5.467, 11.246], [4.783, 3.227, 3.143]], "La": [[5.865, 10.501, 4.607], [6.032, 3.539, 10.651], [3.168, 9.011, 1.445], [7.745, 5.16, 7.89], [2.395, 0.316, 4.024], [4.237, 3.055, 7.112], [8.928, 0.714, 5.298], [3.809, 0.998, 0.51], [9.041, 7.664, 5.441], [4.368, 11.116, 8.07], [9.187, 9.753, 2.24], [11.173, 0.208, 10.916], [0.602, 5.776, 7.304], [0.37, 3.456, 1.323], [8.311, 1.762, 1.681], [0.442, 7.147, 11.337]], "N": [[10.433, 5.553, 1.124], [4.909, 5.796, 7.119], [0.18, 8.667, 6.204], [5.247, 7.553, 9.254], [7.493, 6.806, 1.454], [7.357, 0.465, 8.777], [10.827, 10.826, 3.888], [10.765, 7.748, 3.445], [3.354, 8.767, 7.837], [3.653, 10.685, 5.705], [4.754, 7.149, 1.042], [4.748, 8.023, 5.206], [8.503, 2.856, 6.512], [2.052, 6.869, 1.782], [2.246, 5.989, 5.271], [8.84, 5.378, 3.932]], "O": [[1.737, 4.776, 11.326], [1.031, 2.214, 3.395], [0.817, 10.085, 8.877], [6.314, 9.837, 7.243], [9.139, 4.267, 9.554], [10.396, 9.216, 0.159], [9.783, 5.622, 6.564], [4.055, 3.892, 4.917], [2.658, 4.569, 8.126], [2.118, 8.873, 10.863], [7.422, 9.055, 10.735], [10.66, 0.949, 1.626], [4.898, 3.959, 1.285], [9.562, 7.067, 10.159], [10.696, 1.373, 8.793], [1.637, 7.024, 9.045], [8.935, 10.138, 6.48], [6.335, 3.288, 8.299], [1.637, 1.991, 11.186], [9.337, 9.69, 8.873], [0.206, 5.04, 3.618], [7.873, 4.002, 0.929], [5.652, 5.769, 3.553], [2.381, 1.725, 8.3], [4.874, 10.803, 10.506], [4.103, 2.451, 9.977], [4.017, 5.132, 10.399], [6.347, 1.394, 0.301], [5.871, 1.234, 6.499], [8.573, 11.244, 0.356], [4.301, 1.358, 3.021], [0.203, 3.676, 5.989], [2.794, 4.193, 2.683], [7.51, 7.332, 7.084], [2.264, 2.254, 5.751], [2.355, 11.172, 1.738], [7.015, 5.689, 10.248], [11.381, 0.428, 6.421], [7.531, 8.624, 3.86], [9.858, 2.343, 3.881], [0.384, 3.656, 8.814], [7.843, 0.072, 3.381], [5.23, 9.531, 2.601], [6.754, 3.146, 3.3], [10.225, 2.564, 11.221], [1.851, 8.933, 3.958]]}}, "run_times": ["melt and quench on the learned potential PET-MAD-S 1.6 (with VASP's single points, to correct its pressure), 6 runs (96 to 103 atoms): 8,322 to 11,858 s each on 4 vCPUs (AMD EPYC, Intel Xeon).", "r²SCAN+rVV10 relaxation in VASP, 6 runs (96 to 103 atoms): 861 to 6,516 s each on 16 vCPUs (AMD EPYC, Intel Xeon).", "r²SCAN response to a field in VASP, 4 runs (96 to 103 atoms): 2,026 to 4,281 s each on 16 vCPUs (AMD EPYC, Intel Xeon).", "r²SCAN+rVV10 force constants in VASP, 4 runs (96 to 103 atoms): 812 to 2,646 s each on 16 vCPUs (Intel Xeon).", "r²SCAN+rVV10 elastic constants in VASP, 6 runs (96 to 103 atoms): 2,037 to 4,847 s each on 16 vCPUs (AMD EPYC, Intel Xeon).", "HSE06 levels in VASP, 4 runs (96 to 103 atoms): 358 to 642 s each on 16 vCPUs (AMD EPYC, Intel Xeon).", "r²SCAN optical spectrum in VASP, 4 runs (96 to 103 atoms): 675 to 2,762 s each on 16 vCPUs (AMD EPYC, Intel Xeon)."]}